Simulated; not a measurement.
{"formula": "C8H21NO3Se", "space_group": "P-1", "property": "relaxed structure and formation energy", "method": {"name": "r²SCAN+rVV10", "program": "dft", "known_error": "On molecular and organic crystals with hydrogen in our tests, none with a Hubbard U, it put 14 formation energies 0.1 eV per atom below their measured enthalpies, and made volumes 5% too small, on average. Its competing phases and elements may have used any of our builds. Put on one zero, their energies agreed within 0.13 meV per atom in nine of ten, but about one magnetic run in fifty ended in another state."}, "notes": ["The hull is built from a list of measured and predicted phases of these elements, in the same method. Most of those were relaxed by a learned potential and then loosely by DFT, which in a few left the potential's cell as it was.", "The formation energy leaves out zero-point energy, which matters with so much hydrogen.", "The cohesive energy is relative to free atoms, and not to free molecules.", "An organic compound can lie far above the hull and still keep, since its bonds change only over high barriers.", "The groups are judged by their atoms' distances, and leave out bonds to metals.", "A label such as C1 counts that element's sites, in the structure's order.", "The formation energy is relative to graphite, H₂ molecules, O₂ molecules, N₂ molecules and trigonal Se.", "Our list of phases has no other structure of this formula, so none was compared.", "In a crystal of molecules, the gap in r²SCAN+rVV10 was typically 35 to 45% narrower than by G₀W₀ in our tests."], "structure": {"cell": {"a": 7.646, "b": 8.821, "c": 8.913, "alpha": 81.64, "beta": 65.91, "gamma": 77.74}, "sites": [["C", "2i", 0.0391, 0.353, 0.3279], ["C", "2i", 0.1174, 0.6919, 0.7107], ["C", "2i", 0.2121, 0.0872, 0.3487], ["C", "2i", 0.31, 0.2341, 0.0786], ["C", "2i", 0.2983, 0.3866, 0.9776], ["C", "2i", 0.3348, 0.3219, 0.4785], ["C", "2i", 0.3784, 0.3178, 0.2975], ["C", "2i", 0.4013, 0.9755, 0.3151], ["H", "2i", 0.0055, 0.6517, 0.5388], ["H", "2i", 0.0668, 0.4699, 0.2774], ["H", "2i", 0.077, 0.6996, 0.8418], ["H", "2i", 0.1595, 0.8018, 0.6477], ["H", "2i", 0.1193, 0.0433, 0.3055], ["H", "2i", 0.1579, -0.0127, 0.8402], ["H", "2i", 0.1349, 0.1043, 0.4799], ["H", "2i", 0.1496, 0.4391, -0.0062], ["H", "2i", 0.196, 0.3944, 0.5425], ["H", "2i", 0.2288, 0.1553, 0.0605], ["H", "2i", 0.2446, 0.6008, 0.6688], ["H", "2i", 0.3341, 0.2073, 0.543], ["H", "2i", 0.3796, 0.3619, 0.8483], ["H", "2i", 0.3641, 0.8613, 0.3672], ["H", "2i", 0.3729, 0.4358, 0.2405], ["H", "2i", 0.3646, 0.4721, 1.0037], ["H", "2i", 0.4485, 0.3721, 0.4879], ["H", "2i", 0.4614, 0.1773, 0.0422], ["H", "2i", 0.4879, 0.9653, 0.184], ["H", "2i", 0.491, 0.0069, 0.3705], ["H", "2i", 0.4791, 0.7502, 0.7674], ["O", "2i", 0.1108, 0.0521, 0.7572], ["O", "2i", 0.1627, 0.7173, 0.2683], ["O", "2i", 0.2289, 0.8913, 0.9843], ["N", "2i", 0.2344, 0.2481, 0.2631], ["Se", "2i", 0.069, 0.7904, 0.1309]], "relaxed_in": "r²SCAN+rVV10", "before_relaxation": {"source": "a measured one from the Crystallography Open Database", "space_group": "P-1", "cell": {"a": 7.926, "b": 8.909, "c": 9.146, "alpha": 80.64, "beta": 65.15, "gamma": 77.19}, "sites": [["C", "2i", 0.044, 0.345, 0.3306], ["C", "2i", 0.1064, 0.697, 0.7091], ["C", "2i", 0.2166, 0.0835, 0.3542], ["C", "2i", 0.3044, 0.2245, 0.0834], ["C", "2i", 0.3038, 0.3743, 0.9771], ["C", "2i", 0.3363, 0.3271, 0.4645], ["C", "2i", 0.3755, 0.3155, 0.289], ["C", "2i", 0.3992, 0.9724, 0.318], ["H", "2i", 0.0004, 0.6593, 0.5504], ["H", "2i", 0.0589, 0.453, 0.288], ["H", "2i", 0.0656, 0.6909, 0.8267], ["H", "2i", 0.1261, 0.8023, 0.664], ["H", "2i", 0.1311, 0.038, 0.3271], ["H", "2i", 0.139, 0.015, 0.837], ["H", "2i", 0.1565, 0.0961, 0.4717], ["H", "2i", 0.1735, 0.4278, 0.0039], ["H", "2i", 0.2115, 0.3894, 0.5169], ["H", "2i", 0.2239, 0.1625, 0.069], ["H", "2i", 0.2247, 0.6248, 0.6624], ["H", "2i", 0.3394, 0.2234, 0.5202], ["H", "2i", 0.3617, 0.3517, 0.8634], ["H", "2i", 0.3734, 0.8704, 0.3716], ["H", "2i", 0.3763, 0.4206, 0.2335], ["H", "2i", 0.3757, 0.4403, 0.9956], ["H", "2i", 0.4326, 0.376, 0.4698], ["H", "2i", 0.4346, 0.1654, 0.0451], ["H", "2i", 0.4649, 0.9649, 0.201], ["H", "2i", 0.4786, 0.0093, 0.3578], ["H", "2i", 0.4969, 0.7454, 0.763], ["O", "2i", 0.1025, 0.0597, 0.7672], ["O", "2i", 0.158, 0.7174, 0.2636], ["O", "2i", 0.229, 0.8904, 0.9841], ["N", "2i", 0.2357, 0.2423, 0.2638], ["Se", "2i", 0.0714, 0.7904, 0.128]]}}, "values": {"formation_energy_eV_per_atom": -0.293, "energy_above_hull_meV_per_atom": 151, "cohesive_energy_eV_per_atom": 4.02, "band_gap_eV": 5.01, "gap_is_direct": false, "least_direct_gap_eV": 5.03, "density_g_per_cm3": 1.6, "volume_Å3_per_atom": 7.87, "magnetic_order": "none", "covalent_groups_of_non_metals_per_formula_unit": {"C8H20N": 1, "HSeO3": 1}, "dimensions_of_bonding": 0, "is_polar": false, "nearest_neighbours_Å": {"H–O": 1.01, "C–H": 1.09, "C–N": 1.51, "O–Se": 1.65}, "neighbours": {"C1, C3, C4 and C7": "2 H at 1.09 Å (108 to 109° apart), 1 N at 1.51 to 1.52 Å and 1 C at 1.51 Å (N–C–C 114 to 115°)", "C2, C5, C6 and C8": "3 H at 1.09 Å and 1 C at 1.51 Å", "H1, H2, H3, H4, H5, H7, H8, H9, H10, H11, H12, H13, H14, H15, H16, H17, H18, H19, H20 and H21": "1 C at 1.09 Å", "H6": "1 O at 1.01 Å, facing 1 O at 1.65 Å (O–H···O 176°)", "O1": "1 H at 1.01 Å and 1 Se at 1.81 Å", "O2": "1 Se at 1.65 Å", "O3": "1 H at 1.65 Å (bonded to another atom) and 1 Se at 1.68 Å", "N": "4 C (1 at 1.51 and 3 at 1.52 Å)", "Se": "3 O (1 at 1.65, 1 at 1.68 and 1 at 1.81 Å) [SeO₃ trigonal pyramid]"}, "lowest_mixture_of_other_formulas": [{"formula": "CH4", "space_group": "I-43m", "share_of_atoms": 0.426, "formation_energy_eV_per_atom": -0.258, "structure_is_from": "the Materials Project"}, {"formula": "H2O", "space_group": "R-3", "share_of_atoms": 0.212, "formation_energy_eV_per_atom": -1.067, "structure_is_from": "the Materials Project"}, {"formula": "C", "share_of_atoms": 0.15}, {"formula": "NH3·H2O", "space_group": "Pbca", "share_of_atoms": 0.123, "formation_energy_eV_per_atom": -0.675}, {"formula": "(NH4)2Se5", "space_group": "P2_1/c", "share_of_atoms": 0.088, "formation_energy_eV_per_atom": -0.278, "structure_is_by_analogy": true}], "energy_above_that_mixture_meV_per_atom": 151}, "measured": ["Measured at 193 K: a = 7.926 Å, b = 8.909 Å, c = 9.146 Å, α = 80.64°, β = 65.15° and γ = 77.19° (Wang et al., Inorganic chemistry, 2006; COD 4340163). The relaxed volume is 6.1% smaller. In the measured cell, the relaxed fractional coordinates put every atom but H within 0.13 Å of its measured place, and every H within 0.29 Å. A measured place of H is often rough, above all where it was found with X-rays, which hardly see H and put it too near the atom that it is bonded to."], "notes_on_the_results": {"notes": ["DFT reaches this structure both by itself and after a learned potential has taken the relaxation's first steps. No distortion of lower symmetry was looked for, except any that an order of spins or orbitals brings, so the crystal may be unstable against one.", "Its volume ends 6% smaller than in the measured structure from which it began. The calculation leaves out thermal and zero-point expansion.", "The strongest bonds, judged by their lengths, form separate C₈H₂₀N and HSeO₃ groups, and the shortest contact between those is H–O at 1.65 Å. That joins two of one kind of part, and not parts of different kinds. Between atoms other than H it is O–O at 2.65 Å.", "No moments survive from a start with parallel spins.", "The band gap is indirect, from the zone-boundary point k = (0.5, 0.5, 0.5) to the zone-boundary point k = (0.5, 0.5, 0). The least direct gap lies at the zone-boundary point k = (0.5, 0.5, 0). Here k is in the reciprocal axes of the conventional cell."]}, "run_times": {"relaxation_and_ground_state": ["The learned potential PET-MAD, first guess at the structure, which DFT may not use (68 atoms): 41 s on 4 vCPUs (AMD EPYC).", "r²SCAN+rVV10 single point, 2 runs (68 atoms, 3×3×3 k-mesh, spin-polarised): 13 to 16 s each on 16 vCPUs (AMD EPYC).", "r²SCAN+rVV10 relaxation, 3 runs (68 atoms): from 22 s (12 k-points, 12 steps) to 38 s (3×3×3 k-mesh, 12 steps) on 16 vCPUs (AMD EPYC), summing to 86 s.", "r²SCAN+rVV10 single point with band energies, 2 runs (68 atoms, 3×3×3 k-mesh): 20 s (bands at 82 k-points) and 35 s (bands at 108 k-points) on 16 vCPUs (AMD EPYC).", "Together these used 48 vCPU-minutes."]}}